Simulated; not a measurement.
{"molecule": "Cu(nacnac)(N2)", "what": "How (N,N'-dimethyl-2,4-pentanediiminato)(dinitrogen)copper ionises, takes up an electron and breaks into ions, in the gas", "formula": "C7H13CuN4", "ligands": {"nacnac": "N,N'-dimethyl-2,4-pentanediiminato", "N2": "dinitrogen"}, "about": "Each species is calculated as one molecule in vacuum, in its lowest form found. Molecules are chosen to fill series, and some have never been made.", "series": ["The ions of Cu(N2)X, in the gas", "The ions of Cu(nacnac)L (L neutral), in the gas", "Ions by the loss of X from Cu(N2)X, in the gas", "Ions by the loss of nacnac from Cu(nacnac)L (L neutral), in the gas", "Ions by the loss of N2 from Cu(N2)X, in the gas", "Ions by the loss of L from Cu(nacnac)L (L neutral), in the gas"], "method": {"program": "PySCF 2.15.1, with density fitting. Our own code converges most of its orbitals, by direct minimisation, moves the atoms, and does some of its sums in a faster order.", "structures": "Relaxed in ωB97X-D3(BJ) and def2-TZVP (def2-SVP on C and H past 12 atoms), with core potentials beyond Kr, and with diffuse s and p functions for an anion. Differences of its forces gave the harmonic vibrations. Hirshfeld's charges and spins rest on spherical, spin-restricted Hartree–Fock atoms in their ground configurations, with fractional fillings.", "search": "A neutral's shapes, conformers and spins were searched with the learned potential OrbMol-v2, and then with DFT. Each ion was relaxed in its likely spins, first in def2-SVP, from the neutral's structure, from forms that the potential proposed and, with up to 8 atoms, from stretched and bent ones. It's the lowest form that any start reached, even if its bonds changed. Other isomers weren't searched for, and may lie lower.", "energies": "Differences of single points on those structures, with all electrons and scalar relativity (X2C), in x2c-TZVPPall with diffuse s, p and d functions (on H, x2c-TZVPall with a diffuse s). Each electronic state is the lowest found in ωB97X-D3(BJ), and the other methods start from it. Open shells are unrestricted, and so is a singlet where that was found to lower it. The main method is ωB97M-V, whose VV10 term is added after convergence, and B2GP-PLYP is a double hybrid. Each species has the spin that is lowest in ωB97M-V, unless all three other functionals put another lower. PBE0, and r²SCAN more so, tend to spread a hole or an extra electron too widely, which makes such ions too stable. An anion counts only if it holds its electron, in ωB97M-V and at its own structure, since the energy of one that doesn't depends on the basis.", "shared_terms": "Every method's value includes the same spin–orbit shift, from two-component X2C with Boettger's screening, in a split-valence basis, with 30% exact and 70% non-collinear Slater exchange, whose spin part is scaled where a transition metal's spin would otherwise change. In tests that scaling itself lowered a state by up to 0.14 eV (2% of an ionisation energy), and which states had it isn't recorded. The shift can also miss much of a degenerate level's lowering, which matters most in small radicals of heavy metals. Adiabatic values and thresholds are for 0 K, with the same unscaled zero-point energies. Vertical ones have none. An affinity is positive where the anion lies below the neutral.", "neutrals_whose_search_was_refined_in_PBE0-D3(BJ)_in_dft": ["Cu(nacnac)(N2)", "nacnac", "Cu(nacnac)", "N2"]}, "checks_against_measurements": ["On 24 measured vertical ionisation energies of transition metals' compounds (d⁰ and d¹⁰ halides and oxides, metallocenes and two carbonyls), ωB97M-V is off by a mean of 0.22 eV (2.3%), which passes the limit of 5% that was set beforehand, as do its trends. It had no case like this one, so this counts as unchecked.", "On 23 measured adiabatic ionisation energies of transition metals' compounds (small oxides, carbonyls, Cp compounds and three monofluorides), ωB97M-V is off by a mean of 0.22 eV (2.9%), which passes the limit of 5% that was set beforehand, as do its trends. It had no case like this one, so this counts as unchecked.", "On 16 measured thresholds of dissociative ionisation (of halomethanes, three hydrides and three carbonyls), ωB97M-V is off by a mean of 0.25 eV (2.1%), which passes the limit of 3% that was set beforehand, as do its trends. It had no case like this one, so this counts as unchecked.", "Vertical affinities and the other thresholds have no check of their own."], "check_of_the_search": "120 of these molecules, of up to 25 atoms, were drawn at random and calculated again from other starts, with twice the search. Of 63 main-group ones, 59 kept their ionisation energies and adiabatic affinity within 0.05 eV (about 0.5% of an ionisation energy), and in 1 a value changed by over 0.2 eV or only one search found the ion. Of 57 with a transition metal, 54 kept their ionisation energies and adiabatic affinity within 0.05 eV (about 0.5% of an ionisation energy), and in none a value changed by over 0.2 eV or only one search found the ion.", "check_in_a_second_code": "Psi4 1.11 repeated ωB97M-V's single points for 56 small molecules drawn at random, from its own first guess and with no search for the electronic state. Of 99 adiabatic ionisation energies and affinities, 88 agree within 0.02 eV (about 0.2% of an ionisation energy, or 1% of an affinity), and 9 differ by over 0.1 eV. In 8 of those Psi4's total energies are the higher, as they would be if it stopped in a higher state. The median difference is 0.3 meV. ", "doubts": ["Some of these results are doubtful; see the notes after them."], "ionisation": {"vertical_ionisation_energy": {"eV": {"ωB97M-V": 6.61, "PBE0-D3(BJ)": 6.59, "r²SCAN-D4": 6.64, "B2GP-PLYP-D3(BJ)": 6.84}, "agreement": "They agree on its sign, and span 0.25 eV (4% of ωB97M-V's).", "of_which_eV": {"spin–orbit": 0.0}}, "adiabatic_ionisation_energy": {"eV": {"ωB97M-V": 6.47, "PBE0-D3(BJ)": 6.51, "r²SCAN-D4": 6.62, "B2GP-PLYP-D3(BJ)": 6.75}, "agreement": "They agree on its sign, and span 0.28 eV (4% of ωB97M-V's).", "of_which_eV": {"zero-point": -0.04, "spin–orbit": 0.0}}, "the_ion's_relaxation_from_the_neutral's_structure_in_ωB97M-V_eV": -0.1, "the_orbital_that_is_emptied_in_ωB97M-V": {"percent_on": {"N 2p": 47, "C 2p": 44, "H 1s": 6}, "rms_radius_Å": 2.0, "without_that_electron_it_is_a": "doublet"}}, "attachment": {"notes": ["At the neutral's structure, Cu(nacnac)(N2)⁻ isn't bound in these calculations, so no vertical affinity is given.", "The lowest form found of Cu(nacnac)(N2)⁻ doesn't hold its electron in ωB97M-V."]}, "breaking": {"a_threshold_is": "The least energy that an electron has to bring, for two parts at rest in their lowest forms. An ion can appear later than that, since no barrier or rate of breaking is calculated, and attachment happens only at the molecule's resonances, which aren't calculated either. A negative threshold means that the step gives out energy. To break a bond into neutrals or an ion pair, an electron usually has to excite the molecule first, which can take several eV more than the energy given. Only the breaks that are listed were calculated, and another, such as one within a ligand or the loss of H2 or HX, may need less.", "breaks": [{"parts": [{"species": "Cu(N2)", "name": "(dinitrogen)copper", "spins": {"Cu(N2)": "doublet", "Cu(N2)⁺": "singlet", "Cu(N2)⁻": "singlet"}, "in_ωB97M-V_eV": {"adiabatic ionisation energy, to Cu(N2)⁺ (rearranged)": 6.69, "adiabatic electron affinity": 1.13}, "notes": ["Cu(N2) has its N2 only loosely held, 3.3 Å from Cu at the nearest, with no true bond.", "Cu(N2)⁺ has 1 new Cu–N contact at a bonding distance (1.96 Å)."]}, {"species": "nacnac", "name": "the neutral radical of the N,N'-dimethyl-2,4-pentanediiminato ligand", "spins": {"nacnac": "doublet", "nacnac⁺": "singlet", "nacnac⁻": "singlet"}, "in_ωB97M-V_eV": {"adiabatic ionisation energy, to nacnac⁺ (rearranged)": 4.39, "adiabatic electron affinity": 1.7}, "notes": ["nacnac⁺ has 1 new N–N contact at a bonding distance (1.36 Å).", "In the search's def2-SVP, the lowest form with the neutral's bonds is a singlet 3.6 eV higher, which may not be a minimum."]}], "thresholds": [{"bond dissociation energy at 0 K": "Cu(nacnac)(N2) → Cu(N2) + nacnac", "eV": {"ωB97M-V": 3.96, "PBE0-D3(BJ)": 4.01, "r²SCAN-D4": 4.59, "B2GP-PLYP-D3(BJ)": 4.48}, "agreement": "They agree on its sign, and span 0.63 eV (16% of ωB97M-V's).", "of_which_eV": {"zero-point": -0.17, "spin–orbit": 0.0}}, {"dissociative ionisation": "e⁻ + Cu(nacnac)(N2) → Cu(N2)⁺ (rearranged) + nacnac + 2 e⁻", "eV": {"ωB97M-V": 10.65, "PBE0-D3(BJ)": 10.9, "r²SCAN-D4": 11.52, "B2GP-PLYP-D3(BJ)": 11.24}, "agreement": "They agree on its sign, and span 0.87 eV (8% of ωB97M-V's).", "of_which_eV": {"zero-point": -0.13, "spin–orbit": 0.0}, "dissociation_energy_of_Cu(nacnac)(N2)⁺_into_these_in_ωB97M-V_eV": 4.18}, {"dissociative ionisation": "e⁻ + Cu(nacnac)(N2) → Cu(N2) + nacnac⁺ (rearranged) + 2 e⁻", "eV": {"ωB97M-V": 8.35, "PBE0-D3(BJ)": 8.34, "r²SCAN-D4": 9.15, "B2GP-PLYP-D3(BJ)": 8.73}, "agreement": "They agree on its sign, and span 0.81 eV (10% of ωB97M-V's).", "of_which_eV": {"zero-point": 0.01, "spin–orbit": 0.0}, "dissociation_energy_of_Cu(nacnac)(N2)⁺_into_these_in_ωB97M-V_eV": 1.88}, {"dissociative attachment": "e⁻ + Cu(nacnac)(N2) → Cu(N2)⁻ + nacnac", "eV": {"ωB97M-V": 2.83, "PBE0-D3(BJ)": 2.91, "r²SCAN-D4": 3.34, "B2GP-PLYP-D3(BJ)": 3.4}, "agreement": "They agree on its sign, and span 0.57 eV (20% of ωB97M-V's).", "of_which_eV": {"zero-point": -0.17, "spin–orbit": 0.0}}, {"dissociative attachment": "e⁻ + Cu(nacnac)(N2) → Cu(N2) + nacnac⁻", "eV": {"ωB97M-V": 2.26, "PBE0-D3(BJ)": 2.36, "r²SCAN-D4": 2.93, "B2GP-PLYP-D3(BJ)": 2.62}, "agreement": "They agree on its sign, and span 0.67 eV (30% of ωB97M-V's).", "of_which_eV": {"zero-point": -0.19, "spin–orbit": 0.0}}, {"ion pair": "e⁻ + Cu(nacnac)(N2) → Cu(N2)⁻ + nacnac⁺ (rearranged) + e⁻", "eV": {"ωB97M-V": 7.23, "PBE0-D3(BJ)": 7.24, "r²SCAN-D4": 7.89, "B2GP-PLYP-D3(BJ)": 7.65}, "agreement": "They agree on its sign, and span 0.66 eV (9% of ωB97M-V's).", "of_which_eV": {"zero-point": 0.01, "spin–orbit": 0.0}}]}, {"parts": [{"species": "Cu(nacnac)", "name": "(N,N'-dimethyl-2,4-pentanediiminato)copper", "spins": {"Cu(nacnac)": "singlet", "Cu(nacnac)⁺": "doublet"}, "in_ωB97M-V_eV": {"adiabatic ionisation energy": 6.65}, "notes": ["The lowest form found of Cu(nacnac)⁻ doesn't hold its electron in ωB97M-V."]}, {"species": "N2", "name": "nitrogen", "spins": {"N2": "singlet", "N2⁺": "doublet"}, "in_ωB97M-V_eV": {"adiabatic ionisation energy": 15.95}, "notes": ["No form of N2⁻ was found that holds its electron and lies less than 1 eV above N2, in ωB97X-D3(BJ) and without zero-point energy."]}], "thresholds": [{"bond dissociation energy at 0 K": "Cu(nacnac)(N2) → Cu(nacnac) + N2", "eV": {"ωB97M-V": 0.44, "PBE0-D3(BJ)": 0.63, "r²SCAN-D4": 0.92, "B2GP-PLYP-D3(BJ)": 0.64}, "agreement": "They agree on its sign, and span 0.48 eV (109% of ωB97M-V's).", "of_which_eV": {"zero-point": -0.05, "spin–orbit": 0.0}}, {"dissociative ionisation": "e⁻ + Cu(nacnac)(N2) → Cu(nacnac)⁺ + N2 + 2 e⁻", "eV": {"ωB97M-V": 7.1, "PBE0-D3(BJ)": 7.25, "r²SCAN-D4": 7.58, "B2GP-PLYP-D3(BJ)": 7.5}, "agreement": "They agree on its sign, and span 0.48 eV (7% of ωB97M-V's).", "of_which_eV": {"zero-point": -0.09, "spin–orbit": 0.0}, "dissociation_energy_of_Cu(nacnac)(N2)⁺_into_these_in_ωB97M-V_eV": 0.62}, {"dissociative ionisation": "e⁻ + Cu(nacnac)(N2) → Cu(nacnac) + N2⁺ + 2 e⁻", "eV": {"ωB97M-V": 16.4, "PBE0-D3(BJ)": 16.36, "r²SCAN-D4": 16.48, "B2GP-PLYP-D3(BJ)": 16.2}, "agreement": "They agree on its sign, and span 0.28 eV (2% of ωB97M-V's).", "of_which_eV": {"zero-point": -0.06, "spin–orbit": 0.0}, "dissociation_energy_of_Cu(nacnac)(N2)⁺_into_these_in_ωB97M-V_eV": 9.93}]}], "notes": ["In ωB97M-V the lowest dissociative ionisation here is e⁻ + Cu(nacnac)(N2) → Cu(nacnac)⁺ + N2 + 2 e⁻, at 7.10 eV. It's the lowest in the other methods too.", "In ωB97M-V the lowest dissociative attachment here is e⁻ + Cu(nacnac)(N2) → Cu(N2) + nacnac⁻, at 2.26 eV. It's the lowest in the other methods too."]}, "structures": [{"species": "Cu(nacnac)(N2)", "spin": "singlet", "in_ωB97X-D3(BJ)": {"parts": [{"part": "Cu", "count": 1, "Hirshfeld_charge_e": 0.38}, {"part": "nacnac", "count": 1, "distances_Å": {"Cu–N": [1.931, 1.931]}, "Hirshfeld_charge_e": -0.36}, {"part": "N2", "count": 1, "distances_Å": {"Cu–N": 1.878}, "Hirshfeld_charge_e": -0.02}], "angles_degrees": {"N–Cu–N": [103, 128]}, "zero_point_energy_eV": 5.516, "atoms_Å": "Cu 0.000 0.000 0.000; C -1.898 3.735 -0.678; C -1.061 2.599 -0.119; N -1.075 1.427 -0.733; C -1.896 1.270 -1.926; C -0.312 2.895 1.043; C 0.557 2.080 1.806; C 1.201 2.740 3.011; N 0.834 0.813 1.541; C 1.750 0.098 2.418; H -1.792 4.644 -0.073; H -2.964 3.460 -0.706; H -1.599 3.971 -1.712; H -1.598 1.955 -2.739; H -1.792 0.244 -2.306; H -2.970 1.440 -1.727; H -0.422 3.916 1.411; H 0.936 2.207 3.938; H 0.883 3.785 3.110; H 2.299 2.717 2.929; H 1.384 0.042 3.459; H 1.868 -0.933 2.056; H 2.755 0.555 2.445; N 0.191 -1.757 -0.635; N 0.302 -2.782 -1.007"}}, {"species": "Cu(nacnac)(N2)⁺", "spin": "doublet", "⟨S²⟩_in_ωB97M-V": 0.79, "starts_relaxed": {"by the learned potential": 22, "by DFT": 2}, "in_ωB97X-D3(BJ)": {"parts": [{"part": "Cu", "count": 1, "Hirshfeld_charge_e": 0.42, "Hirshfeld_spin": 0.03}, {"part": "nacnac", "count": 1, "distances_Å": {"Cu–N": [1.981, 1.983]}, "Hirshfeld_charge_e": 0.5, "Hirshfeld_spin": 0.96}, {"part": "N2", "count": 1, "distances_Å": {"Cu–N": 1.924}, "Hirshfeld_charge_e": 0.08, "Hirshfeld_spin": 0.0}], "angles_degrees": {"N–Cu–N": [100, 129, 130]}, "zero_point_energy_eV": 5.48, "atoms_Å": "Cu 0.000 0.000 0.000; C -1.916 3.806 -0.681; C -1.091 2.663 -0.139; N -1.087 1.496 -0.718; C -1.904 1.308 -1.914; C -0.312 2.936 1.048; C 0.580 2.129 1.851; C 1.212 2.805 3.044; N 0.831 0.882 1.567; C 1.745 0.141 2.434; H -1.805 4.712 -0.075; H -2.983 3.534 -0.706; H -1.617 4.042 -1.714; H -1.598 2.002 -2.713; H -1.792 0.281 -2.281; H -2.969 1.490 -1.697; H -0.420 3.959 1.414; H 0.949 2.276 3.973; H 0.889 3.849 3.139; H 2.310 2.789 2.960; H 1.360 0.098 3.465; H 1.858 -0.883 2.060; H 2.738 0.618 2.461; N 0.187 -1.800 -0.654; N 0.293 -2.820 -1.028"}}], "notes_on_the_results": {"doubts": ["In the reference determinant of B2GP-PLYP-D3(BJ), Cu(nacnac)(N2)⁺ is a mixture of spins (⟨S²⟩ is 0.91, against 0.75 for a pure doublet), which makes B2GP-PLYP-D3(BJ) less sure.", "In the reference determinant of B2GP-PLYP-D3(BJ), nacnac is a mixture of spins (⟨S²⟩ is 0.94, against 0.75 for a pure doublet), which makes B2GP-PLYP-D3(BJ) less sure.", "In the reference determinant of B2GP-PLYP-D3(BJ), Cu(nacnac)⁺ is a mixture of spins (⟨S²⟩ is 0.91, against 0.75 for a pure doublet), which makes B2GP-PLYP-D3(BJ) less sure.", "In the reference determinant of B2GP-PLYP-D3(BJ), Cu(nacnac)(N2)⁺ at the neutral's structure is a mixture of spins (⟨S²⟩ is 0.94, against 0.75 for a pure doublet), which makes B2GP-PLYP-D3(BJ) less sure."]}, "run_times": ["ωB97X-D3(BJ) relaxations of a neutral species, with its vibrations, and its single points in four functionals and with spin–orbit coupling, and its ions at that structure, its Hartree–Fock orbitals and its dipole in small fields, in PySCF, 2 runs (23 to 25 atoms): 1,128 to 2,081 s each on 16 vCPUs (AMD EPYC).", "search over the ions' shapes, conformers and spins, with the learned potential OrbMol-v2, 4 runs (3 to 25 atoms): 23 to 385 s each on 4 vCPUs (AMD EPYC, Intel Xeon).", "ωB97X-D3(BJ) relaxations of a cation, with its vibrations, and its single points in four functionals and with spin–orbit coupling, in PySCF, 2 runs (23 to 25 atoms): 1,059 to 2,128 s each on 16 vCPUs (AMD EPYC).", "ωB97X-D3(BJ) relaxations of an anion, in PySCF, 2 runs (23 to 25 atoms): 1,493 to 3,182 s each on 16 vCPUs (AMD EPYC, Intel Xeon).", "search over shapes, conformers and spins, with the learned potential OrbMol-v2 (3 atoms): 13 s on 4 vCPUs (AMD EPYC).", "ωB97X-D3(BJ) relaxations of a neutral species, with its vibrations, and its single points in four functionals and with spin–orbit coupling, and its ions at that structure, its Hartree–Fock orbitals and its dipole in small fields, in PySCF, 2 runs (2 to 3 atoms): 27 to 299 s each on 4 vCPUs (AMD EPYC).", "ωB97X-D3(BJ) relaxations of a cation, with its vibrations, and its single points in four functionals and with spin–orbit coupling, in PySCF, 2 runs (2 to 3 atoms): 27 to 117 s each on 4 vCPUs (AMD EPYC).", "ωB97X-D3(BJ) relaxations of an anion, with its vibrations, and its single points in four functionals and with spin–orbit coupling, in PySCF (3 atoms): 241 s on 4 vCPUs (AMD EPYC).", "ωB97X-D3(BJ) relaxations of a neutral species, with its vibrations, and its single points in four functionals and with spin–orbit coupling, and its ions at that structure, its Hartree–Fock orbitals and its dipole in small fields, in PySCF (22 atoms): 1,547 s on 8 vCPUs (AMD EPYC).", "ωB97X-D3(BJ) relaxations of a cation, with its vibrations, and its single points in four functionals and with spin–orbit coupling, in PySCF (22 atoms): 863 s on 8 vCPUs (AMD EPYC).", "ωB97X-D3(BJ) relaxations of an anion, with its vibrations, and its single points in four functionals and with spin–orbit coupling, in PySCF (22 atoms): 1,187 s on 8 vCPUs (AMD EPYC).", "ωB97X-D3(BJ) relaxations of an anion, in PySCF (2 atoms): 14 s on 4 vCPUs (AMD EPYC)."]}